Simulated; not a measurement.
{"formula": "NaMgH3", "space_group": "Pnma", "property": "lattice thermal conductivity", "of": {"temperature_K": 300}, "method": {"name": "the phonons' Boltzmann equation with three-phonon, four-phonon and isotope scattering, and wave-like tunnelling between branches, on forces from r²SCAN", "program": "The DFT code, phono3py 4.13 and FourPhonon 1.3, with our own scripts for the force constants", "known_error": "In our test of r²SCAN near 300 K on 44 crystals that are bonded in three dimensions, it lay typically 13% above single crystals' measured values and 50% above polycrystals', and one in ten was off by a factor of 2. None of those was a metal or a magnet, or held hydrogen."}, "notes": ["The conductivity is a mean over directions, for the perfect lattice as it is at 0 K, whether or not that survives to this temperature.", "The force constants were fitted to the forces in 70 randomly displaced supercells, with Born charges found by perturbation theory with r²SCAN.", "The strongest bonds set the cubic forces' share, which says little of a loosely held atom.", "The carriers' medians are weighted by the heat that each mode carries, and that of the free path needn't be the product of the other two. These medians follow whichever modes still carry the heat, so more scattering can raise them.", "Branches are counted from the lowest at each wavevector.", "The phonons' mesh has 315 wavevectors, and a listed mode's share of the heat is that of all its equivalent wavevectors together. The modes nearest Γ also stand for the longer waves that the mesh misses, so their shares, and those of the lowest frequencies, depend on the mesh.", "Tunnelling between branches is in the conductivity, and is left out of the shares of the heat and of the medians.", "Hydrogen's zero-point motion is large, and its effect on the force constants is left out. In our test, r²SCAN gave LiH 1.5 times its measured conductivity, and NaH 3 times a pressed pellet's.", "Wavevectors q are in the reciprocal axes of the conventional cell.", "The remaining notes are on the crystal's structure and ground state.", "The gap in r²SCAN is typically 20 to 30% too narrow, by our tests."], "values": {"conductivity_W_per_m_K": 6.0, "conductivity_by_axis_W_per_m_K": {"a": 6.3, "b": 6.2, "c": 5.5}, "isotopically_pure_conductivity_W_per_m_K": 6.1, "conductivity_in_100_nm_grains_W_per_m_K": 4.1, "conductivity_by_axis_within_one_100_nm_grain_W_per_m_K": {"a": 4.3, "b": 4.2, "c": 3.9}, "frequency_below_which_heat_is_carried_in_100_nm_grains_cm-1": {"50%": 94, "90%": 421}, "percent_of_heat_by_the_lowest_three_branches_in_100_nm_grains": 59, "lattice_thermal_diffusivity_mm2_per_s": 2.9, "isochoric_heat_capacity_MJ_per_m3_K": 2.09, "heat_carriers": {"median_free_path_nm": 40, "median_speed_km_per_s": 4.0, "median_lifetime_ps": 8.9, "percent_of_heat_capacity_that_carries_half_the_heat": 0.63}, "frequency_below_which_heat_is_carried_cm-1": {"50%": 76, "90%": 254}, "percent_of_heat_by_frequency_cm-1": {"0 to 50": 19, "50 to 100": 47, "100 to 150": 9, "150 to 200": 5, "200 to 250": 9, "250 to 300": 3, "300 to 350": 0, "350 to 400": 0, "400 to 450": 1, "450 to 500": 1, "over 500": 5}, "percent_of_heat_by_branch": {"1": 22, "2": 21, "3": 29, "4": 1, "5": 1, "6": 1, "7 to 60": 26}, "modes_that_carry_the_most_heat": [{"branch": 3, "at": "q = (0, 1/5, 0)", "equivalent_wavevectors": 2, "frequency_cm-1": 60, "speed_km_per_s": 6.6, "lifetime_ps": 28, "percent_of_heat": 5.2}, {"branch": 3, "at": "q = (1/7, 0, 0)", "equivalent_wavevectors": 2, "frequency_cm-1": 63, "speed_km_per_s": 6.6, "lifetime_ps": 25, "percent_of_heat": 4.7}, {"branch": 3, "at": "q = (1/7, 0, 1/9)", "equivalent_wavevectors": 4, "frequency_cm-1": 76, "speed_km_per_s": 6.3, "lifetime_ps": 17, "percent_of_heat": 4.6}, {"branch": 3, "at": "q = (0, 0, 1/9)", "equivalent_wavevectors": 2, "frequency_cm-1": 50, "speed_km_per_s": 7.0, "lifetime_ps": 25, "percent_of_heat": 3.9}, {"branch": 3, "at": "q = (1/7, 1/5, 0)", "equivalent_wavevectors": 4, "frequency_cm-1": 91, "speed_km_per_s": 6.6, "lifetime_ps": 9.4, "percent_of_heat": 2.9}, {"branch": 3, "at": "q = (1/7, 1/5, 1/9)", "equivalent_wavevectors": 8, "frequency_cm-1": 101, "speed_km_per_s": 6.2, "lifetime_ps": 5.9, "percent_of_heat": 2.7}, {"branch": 3, "at": "q = (0, 1/5, 1/9)", "equivalent_wavevectors": 4, "frequency_cm-1": 81, "speed_km_per_s": 6.8, "lifetime_ps": 8.5, "percent_of_heat": 2.6}, {"branch": 1, "at": "q = (0, 1/5, 1/9)", "equivalent_wavevectors": 4, "frequency_cm-1": 46, "speed_km_per_s": 3.8, "lifetime_ps": 26, "percent_of_heat": 2.5}], "heat_capacity_weighted_anharmonic_linewidth_percent_of_frequency": 3.7, "cubic_forces_at_classical_thermal_displacements_percent_of_harmonic": 21, "four_phonon_percent_of_heat_carrying_phonons_scattering": 13, "tunnelling_percent_of_conductivity": 8}, "structure": {"cell": {"a": 5.414, "b": 7.604, "c": 5.333}, "sites": [["Na", "4c", 0.0317, 0.25, 0.494], ["Mg", "4a", 0, 0, 0], ["H", "4c", -0.0245, 0.25, 0.92], ["H", "8d", 0.2074, 0.5418, 0.7062]], "relaxed_in": "r²SCAN", "starting_structure": "a measured one, of the deuterated compound, from the Crystallography Open Database"}, "ground_state": {"method": "r²SCAN", "program": "dft", "energy_above_hull_meV_per_atom": 0, "magnetic_order": "none"}, "notes_on_the_results": {"notes": ["The conductivity would be 15% higher without four-phonon scattering, and unchanged in the relaxation-time approximation.", "Our own correction for the longest sound waves, which phono3py's mesh samples poorly, gives 18% of the conductivity.", "The grains' walls are taken to scatter every phonon. The conductivity in grains includes 0.48 W/(m K) of tunnelling, which was calculated again with the walls' scattering added to the modes' widths. The values by axis within one grain include tunnelling.", "Tunnelling isn't calculated again for the mean values without four-phonon scattering and with one isotope of each element, but is held at 0.48 W/(m K).", "By the fitted force constants, the lowest optical mode at Γ is 116 cm⁻¹, moving the atoms mostly along a, with 85% of its kinetic energy on Na and 14% on Mg; and the lowest mode of the waves that double the cell, at q = (0, 1/2, 0), is 94 cm⁻¹, moving the atoms mostly along a, with 66% of its kinetic energy on Na and 31% on Mg. A mode can be low because its atoms are heavy, so these shares needn't show which atom is held most loosely.", "A separate calculation of its harmonic spectrum, by frozen waves, found no imaginary mode at its own wavevectors."]}, "run_times": {"this_property": ["Drawing of randomly displaced supercells: 2 s on 4 vCPUs (AMD EPYC).", "r²SCAN single point, 74 runs: from 5 s (60 atoms, 9 k-points) to 20 s (100 atoms, 18 k-points) on 16 vCPUs, summing to 13 min.", "r²SCAN DFPT permittivity and Born charges with their ground state (20 atoms, 36 k-points, further k-points of its own for the field's response): 11 s on 16 vCPUs (AMD EPYC).", "phono3py and FourPhonon, phonon Boltzmann transport with three-phonon scattering and randomly sampled four-phonon processes, after a fit of force constants to given forces (20 atoms, 315 three-phonon q-points): 7.8 min on 16 vCPUs (AMD EPYC).", "Together these used 5.5 vCPU-hours."]}}